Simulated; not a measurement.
{"formula": "PbAlO(BO3)", "space_group": "Pnma", "property": "the elastic constants, and the bulk, shear and Young's moduli", "method": {"name": "small strains, starting from the crystal as relaxed in rev-vdW-DF2", "program": "VASP 6.6.1", "run_in": "rev-vdW-DF2", "as_run": ["VASP strained the relaxed crystal, in rev-vdW-DF2."], "by_quantity": ["bulk modulus: rev-vdW-DF2, Hill's mean"], "in_general": "The cell is strained slightly along each independent direction, its atoms are relaxed, and the elastic constants are read from the stresses, in the ground state's own method and magnetic order. The moduli are Hill's means for a dense polycrystal at 0 K. They say how a perfect crystal gives at first, and nothing of when it yields or breaks. Our DFT code, VASP or ABINIT gives the forces and stresses, and our own scripts fit the constants to them. Outside our DFT code they also relax the atoms, and they correct VASP's stress for its cutoff."}, "notes": ["VASP strained the relaxed crystal, in rev-vdW-DF2."], "caution": "Some of these results are doubtful; see the notes after them.", "structure": {"cell": {"a": 6.858, "b": 5.78, "c": 8.206}, "sites": [["Pb", "4c", 0.0499, 0.25, 0.3603], ["Al", "4a", 0, 0, 0], ["B", "4c", 0.2716, 0.25, 0.7571], ["O", "4c", 0.1699, 0.25, 0.9031], ["O", "4c", 0.3967, 0.25, 0.3922], ["O", "8d", 0.1753, 0.5431, 0.1837]], "relaxed_in": "rev-vdW-DF2", "starting_structure": "a measured one from the Crystallography Open Database"}, "values": {"bulk_modulus_in_GPa": 83, "shear_modulus_in_GPa": 49, "Young's_modulus_in_GPa": 124}, "notes_on_the_results": {"notes": ["Elastic constants in GPa (atoms relaxed under strains of about 1%, x along a and y in the plane of a and b): C₁₁ = 84.5, C₁₂ = 34.7, C₁₃ = 86.3, C₂₂ = 227, C₂₃ = 67.9, C₃₃ = 152, C₄₄ = 88.6, C₅₅ = 72.7, C₆₆ = 55.4.", "A polycrystal, by Hill's mean: bulk modulus 83.4 GPa, shear modulus 49.5 GPa, Young's modulus 124 GPa, Poisson's ratio 0.25. The crystal is so anisotropic that the mean is only a rough guide, since Reuss's and Voigt's bounds put the shear modulus between 37.2 and 61.7 GPa."]}, "run_times": {"this_calculation": ["The learned potential PET-OMat, finite-difference Hessian to precondition DFT's relaxation, 7 runs (28 atoms): 10 to 21 s each on 4 vCPUs, summing to 2.0 min.", "VASP, rev-vdW-DF2 relaxation in a fixed cell for the elastic constants, 7 runs (28 atoms, 72 k-points): from 5.1 min (3 steps) to 22 min (5 steps) on 32 vCPUs, summing to 71 min.", "Together these used 38 vCPU-hours."]}}